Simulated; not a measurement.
{"property": "adsorption energy", "adsorbate": "HI", "adsorbate_name": "hydrogen iodide", "adsorbate_formula": "HI", "surface": "bare anatase TiO₂(101)", "series": ["Adsorption of the hydrogen halides on bare anatase TiO₂(101), changing the halogen", "Adsorption of HI on bare oxides, changing the oxide"], "definition": "The energy of the slab with one adsorbate, less those of the relaxed clean slab and the free adsorbate, so that a negative one means binding. It has no zero-point, thermal or spin–orbit term.", "method": "Plane-wave PAW DFT, with a dipole correction and Gaussian smearing of 0.01 eV, extrapolated to none. r²SCAN+rVV10 relaxed the slabs at a cutoff of 570 eV with the Γ point. rev-vdW-DF2, RPBE-D3, HSE06-D3 and ωB97M-V are self-consistent single points on those structures, at 510 eV (570 for ωB97M-V). D3 is the dftd3 library's, with zero damping for RPBE and Becke–Johnson damping for HSE06. The free adsorbate is in a box, at Γ. The DFT code's cutoffs are the middle of a smooth edge, and its single points have its search for lower electronic states. The slab's runs have no spin, and that with the adsorbate was tested for a magnetic state.", "slab": "The slab was cut from the bulk crystal, with 4 corrugated layers, of which the lowest is held. Its back is bare and relaxed. Its cell has 96 O and 48 Ti, and one adsorbate on one side, which is 0.86 per nm².", "search": "The learned potential PET-MAD with D3 proposed poses from 80 starts and 24 further moves, and a second search proposed other sites for a product. DFT took a few steps in 10 trials, and went on to relax 8. The search was for the whole molecule, and didn't look for its reactions, whose products may lie much lower. Whichever whole structure was lowest was relaxed further, with a tolerance of 0.005 eV/Å, and 1 that then reacted was dropped, with any similar ones. Starts were put in contact, so a barrier may lie between the gas and a structure here.", "known_errors": "Against 25 measured energies of small molecules on bare MgO, TiO₂ and ZnO, r²SCAN+rVV10 passed our check. It missed them by 0.12 eV on average (20% of their mean), always binding too strongly, and changes between like cases by 0.08 eV (23%). The other methods' errors in the energies were 9% in rev-vdW-DF2, 17% in RPBE-D3, 24% in HSE06-D3 and 19% in ωB97M-V. None of those adsorbates had I, so this case counts as unchecked. In 76 adsorptions of molecules on silicon and, less often, its oxide and nitride, mostly weak ones, the mean differences from our values corrected to CCSD(T) were 8% (0.05 eV) for r²SCAN+rVV10, 10% for rev-vdW-DF2, 12% for ωB97M-V, 15% for RPBE-D3 and 17% for HSE06-D3. In 70 random cases, two searches that were at least as thorough as this one differed by over 0.05 eV in five (by up to 1.2 eV, or about 50%), and in a sixth only one of them found a minimum with the molecule whole. So a lower structure is missed in a few per cent or more. In 25 cases, 1.3 to 2 times the area moved the energy by 0.02 eV on average (1%), and 0.19 at most. In 27 cases on nine crystalline faces, a slab half as thick again moved it by 0.01 eV on average (1%) and 0.08 at most, but on rutile TiO₂(110) the thickness moved it by up to 0.3 eV (12%).", "adsorption_energy_eV": {"r²SCAN+rVV10": -0.45, "rev-vdW-DF2": -0.37, "RPBE-D3": -0.35, "HSE06-D3": -0.56, "ωB97M-V": -0.46}, "agreement": "The 5 functionals agree on the sign. They span 0.21 eV, or 47% of r²SCAN+rVV10's value.", "lower_product_from_another_start": {"about": "So in r²SCAN+rVV10 the whole adsorbate is at best metastable. The barrier to this wasn't calculated and may be high, and other products may lie lower.", "binding": "It is split into I (bonded to the surface's Ti) and H (bonded to the surface's O). Within the adsorbate 1 I–H bond opened.", "energy_from_the_same_zero_eV": {"r²SCAN+rVV10": -1.09, "rev-vdW-DF2": -0.89, "RPBE-D3": -0.89, "HSE06-D3": -1.23, "ωB97M-V": -1.01}}, "in_r²SCAN+rVV10": {"geometry": {"about": "A bond here is a distance within 0.4 Å of the sum of two covalent radii, or 0.3 Å with H.", "binding": "Its I is bonded to 1 Ti of the surface.", "bonds_to_the_surface": {"adsorbate I to surface Ti (which had bonds to 5 O)": {"ang": [3.25], "bond_index_ICOBI": [0.19]}}, "height_of_its_lowest_I_over_the_outermost_O_ang": 2.16, "its_most_changed_bonds_free_and_adsorbed_ang": {"I–H": [[1.612, 1.617]]}, "largest_move_in_the_slab_but_for_H_ang": {"Ti": 0.06}, "shortest_distance_to_its_periodic_images_ang": 8.79}, "parts_of_the_energy_eV": {"straining_the_slab": 0.04, "straining_the_adsorbate": 0.0, "joining_the_two_in_those_shapes": -0.49}, "rVV10's_term_within_the_whole_eV": -0.18, "bader_charges_e": {"net_on_the_adsorbate's_atoms": 0.07, "at_its_closest_bonds_before_and_after": {"adsorbate I": [0.06, 0.11], "surface Ti (which had bonds to 5 O)": [2.29, 2.29]}}, "dipole_of_the_free_adsorbate_debye": 0.48, "shift_of_the_vacuum_level_on_adsorption_eV": -0.36, "vibrations": {"about": "Harmonic and unscaled. The slab is fixed but for atoms bonded to the adsorbate (unless 6.5 or more times as heavy as their partner), so some modes are partly the slab's. The zero-point change is with all of it fixed. The adsorbed list has only modes with over 12% of their kinetic energy on the adsorbate, so it may lack the I–Ti stretching against the surface, in which mostly the slab's lighter atom moves. Modes against the surface are rough, and those under 100 cm⁻¹ aren't listed.", "free_per_cm": [2319], "adsorbed_per_cm": [2298, 282, 101], "change_of_zero_point_energy_on_adsorption_eV": 0.03}, "structure": {"about": "In Å, from the slab's nearest atom, with z along the outward normal.", "cell_ang": [[11.325, 0.0, 0.0], [0.0, 10.247, 0.0], [0.0, 0.0, 30.0]], "adsorbate": ["I -0.01 -2.91 2.14", "H 0.02 -1.42 2.78"], "nearest_atoms_of_the_slab": ["O 0.00 0.00 0.00", "Ti 0.00 -1.63 -0.84", "O -1.90 -2.11 -0.72", "O 1.90 -2.11 -0.72", "O -1.87 -5.13 -0.04", "O 1.87 -5.13 -0.04", "O 0.00 -3.57 -1.45", "Ti -1.89 -3.96 -1.46", "Ti 1.89 -3.96 -1.46", "O 3.77 -0.02 -0.03"]}}, "orbital_levels_from_the_vacuum_eV": {"about": "A thin slab's edges differ from a thick crystal's, and may be those of either face. An empty level within 1.2 eV of the vacuum is left out.", "r²SCAN+rVV10": {"clean_slab_over_the_whole_zone": {"highest_filled": -7.73, "lowest_empty": -4.96}, "free_adsorbate": {"highest_filled": -7.08, "lowest_empty": -1.46}, "clean_slab_on_the_mesh": {"highest_filled": -7.85, "lowest_empty": -4.96}, "with_the_adsorbate_on_the_mesh": {"highest_filled": -7.29, "lowest_empty": -4.61, "shares_of_those_on_the_adsorbate": [0.89, 0.0]}}, "HSE06": {"clean_slab_over_the_whole_zone": {"highest_filled": -8.46, "lowest_empty": -4.55}, "free_adsorbate": {"highest_filled": -7.58, "lowest_empty": -1.39}, "clean_slab_on_the_mesh": {"highest_filled": -8.58, "lowest_empty": -4.55}, "with_the_adsorbate_on_the_mesh": {"highest_filled": -7.77, "lowest_empty": -4.2, "shares_of_those_on_the_adsorbate": [0.92, 0.0]}}}, "runs_below": "They are those on the slab with its adsorbate, and any that ran out of memory. The references' had like inputs, and are left out with their warnings. The first steps were stopped after six on purpose, which the DFT code can call a failure.", "run_times": ["search for poses with the learned potential PET-MAD-S 1.6.0 and D3 (146 atoms): 717 s on 16 vCPUs (Intel Xeon).", "r²SCAN+rVV10 first steps from several poses in the DFT code, 3 runs (146 atoms): 247 to 821 s each on 8 vCPUs (AMD EPYC, Intel Xeon).", "r²SCAN+rVV10 relaxation, 9 runs (146 atoms): 77 to 472 s each on 8 vCPUs (AMD EPYC, AMD EPYC 9755, Intel Xeon).", "relaxations with a learned potential, and not DFT (146 atoms): 12 s on one shared H100.", "r²SCAN+rVV10 forces at displaced structures, for vibrations, in the DFT code, 2 runs (146 atoms): 592 to 1,307 s each on 8 vCPUs (AMD EPYC, AMD EPYC 9755).", "r²SCAN+rVV10 single point, 4 runs (146 atoms): 282 to 448 s each on 8 vCPUs (AMD EPYC, AMD EPYC 9755).", "rev-vdW-DF2 and RPBE single points, 2 runs (146 atoms): 69 to 108 s each on 8 vCPUs (AMD EPYC 9755).", "HSE06 single point, 2 runs (146 atoms): 900 to 1,124 s each on 8 vCPUs (AMD EPYC 9755).", "run in the DFT code that needed more memory, 2 runs: 1,491 to 1,660 s each on 8 vCPUs (AMD EPYC 9755).", "ωB97M-V single point, 2 runs (146 atoms): 1,613 to 2,025 s each on 16 vCPUs (AMD EPYC 9755)."]}